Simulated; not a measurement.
{"formula": "MgZn2WN4", "space_group": "I-42m", "property": "Pockels effect", "method": {"name": "r²SCAN perturbation theory for χ⁽²⁾, the Raman tensors, the Born charges and the vibrations at Γ, in a clamped cell at 0 K and at low optical frequency", "program": "The DFT code, with our own scripts for combining those by Veithen, Gonze and Ghosez's formula", "known_error": "In our tests on ten bulk crystals with gaps over 1.5 eV in r²SCAN, a main entry was typically 16% from the measured one and 0.6 to 1.3 times it, but three or four times off against films of AlN and GaN, and other entries were rougher."}, "notes": ["r is in Voigt's notation, with x, y and z along a, b and c. Symmetry gives the entries that aren't listed, and all change sign in the inverted crystal.", "Each largest value is over all polarisations of the light and directions of the field. The field's sense, which isn't given, is the one that makes r positive, and its parts' signs follow that.", "A field E changes the refractive index n by −n³rE/2.", "The values leave out spin–orbit coupling.", "The remaining notes are on the crystal's structure and ground state.", "The gap in r²SCAN is typically 20 to 30% too narrow, by our tests."], "structure": {"cell": {"a": 4.699, "c": 8.965}, "sites": [["Mg", "2a", 0, 0, 0], ["Zn", "4d", 0, 0.5, 0.25], ["W", "2b", 0, 0, 0.5], ["N", "8i", 0.2305, 0.2305, 0.3804]], "relaxed_in": "r²SCAN", "starting_structure": "a calculated one from the Alexandria database"}, "values": {"largest_r_pm_per_V": 2.59, "largest_n3r_pm_per_V": 36.0, "largest_n3r_over_the_permittivity_along_the_field_pm_per_V": 3.18, "of_the_largest_r": {"light_polarised": "at θ = 64° from z and φ = 45° from x", "field": "at θ = 38° from z and φ = 45° from x", "electrons_part_pm_per_V": 2.11, "ions_part_pm_per_V": 0.48, "clamped_permittivity_along_the_field": 12.0, "vibrations_that_give_most": [{"frequency_cm-1": 719, "part_pm_per_V": 0.16, "kinetic_energy": "91% on N"}, {"frequency_cm-1": 269, "part_pm_per_V": 0.15, "kinetic_energy": "65% on Mg and 26% on Zn"}, {"frequency_cm-1": 162, "part_pm_per_V": 0.11, "kinetic_energy": "61% on Zn and 30% on W"}]}, "of_the_largest_n3r": {"light_polarised": "at θ = 56° from z and φ = 45° from x", "field": "at θ = 47° from z and φ = 45° from x", "refractive_index": 2.414, "r_pm_per_V": 2.56, "electrons_part_pm_per_V": 2.12, "ions_part_pm_per_V": 0.44, "vibrations_that_give_most": [{"frequency_cm-1": 162, "part_pm_per_V": 0.16, "kinetic_energy": "61% on Zn and 30% on W"}, {"frequency_cm-1": 719, "part_pm_per_V": 0.12, "kinetic_energy": "91% on N"}]}, "of_the_largest_n3r_over_the_permittivity": {"light_polarised": "at θ = 50° from z and φ = 45° from x", "field": "at θ = 63° from z and φ = 45° from x", "refractive_index": 2.429, "r_pm_per_V": 2.46, "electrons_part_pm_per_V": 2.06, "ions_part_pm_per_V": 0.4, "clamped_permittivity_along_the_field": 11.1, "vibrations_that_give_most": [{"frequency_cm-1": 162, "part_pm_per_V": 0.21, "kinetic_energy": "61% on Zn and 30% on W"}, {"frequency_cm-1": 303, "part_pm_per_V": 0.13, "kinetic_energy": "62% on Mg, 21% on N and 12% on W"}]}, "r_pm_per_V": {"r63": 2.52, "r41": 2.03}, "electrons_parts_pm_per_V": {"r63": 1.99, "r41": 1.75}, "ions_parts_pm_per_V": {"r63": 0.53, "r41": 0.29}, "refractive_indices_for_light_polarised": {"across c": 2.367, "along c": 2.527}}, "ground_state": {"method": "r²SCAN", "program": "dft", "energy_above_hull_meV_per_atom": 10, "magnetic_order": "none"}, "notes_on_the_results": {"notes": ["The electrons' response keeps r²SCAN's own gap, which is about 2.9 eV on its k-mesh, though a mesh can miss the band edges. The cell is clamped, as above its acoustic resonances, so the part that a piezoelectric strain adds is left out."]}, "run_times": {"this_property": ["r²SCAN DFPT Raman tensors and χ⁽²⁾ with their ground state (8 atoms, 5×5×5 k-mesh, further k-points of its own for the field's response): 30 s on 16 vCPUs (Intel Xeon).", "r²SCAN DFPT Γ-point phonons, permittivity and Born charges with their ground state (8 atoms, 147 k-points, further k-points of its own for the field's response): 15 s on 16 vCPUs (Intel Xeon).", "Together these used 12 vCPU-minutes."]}}